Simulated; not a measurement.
{"formula": "Sr4GaNbO8", "space_group": "P2_1/c", "property": "relaxed structure and formation energy", "method": {"name": "r²SCAN", "program": "dft", "known_error": "On oxides and halides in our tests, it missed measured formation enthalpies by 0.07 eV per atom and volumes by 1% on average. Its competing phases and elements may have used any of our builds. Put on one zero, their energies agreed within 0.13 meV per atom in nine of ten, but about one magnetic run in fifty ended in another state."}, "notes": ["A learned potential took the relaxation's first steps, and DFT finished it. No distortion of lower symmetry was looked for, except any that an order of spins or orbitals brings, so the crystal may be unstable against one.", "The hull is built from a list of measured and predicted phases of these elements, in the same method. Most of those were relaxed by a learned potential and then loosely by DFT, which in a few left the potential's cell as it was.", "In our tests the cohesive energies of 22 transition metals missed by 0.4 eV per atom on average, and a compound carries its elements' errors in proportion.", "A label such as Sr1 counts that element's sites, in the structure's order.", "Our list of phases has no other structure of this formula, so none was compared.", "In a wide-gap oxide of Ti, V, Nb, Ta, Mo or W, the gap in r²SCAN is typically 0 to 15% below the measured edge of absorption, by our tests."], "values": {"formation_energy_eV_per_atom": -2.988, "energy_above_hull_meV_per_atom": 0, "cohesive_energy_eV_per_atom": 5.79, "band_gap_eV": 3.71, "gap_is_direct": false, "least_direct_gap_eV": 3.73, "density_g_per_cm3": 5.13, "volume_Å3_per_atom": 14.82, "magnetic_order": "none", "dimensions_of_bonding": 3, "is_polar": false, "nearest_neighbours_Å": {"Ga–O": 1.82, "Nb–O": 1.9, "Sr–O": 2.39}, "neighbours": {"Sr1": "8 O at 2.41 to 2.81 Å [1 more O at 3.23 Å]", "Sr2": "7 O at 2.39 to 2.99 Å [1 more O at 3.40 Å]", "Sr3": "11 O at 2.57 to 3.29 Å [1 more O at 3.93 Å]", "Sr4": "6 O at 2.41 to 2.59 Å [1 more O at 3.49 Å]", "Ga": "4 O at 1.82 to 1.90 Å [GaO₄ tetrahedron, angles 105 to 120°]", "Nb": "6 O at 1.90 to 2.11 Å [NbO₆ octahedron, uneven bonds, angles 85 to 96°]", "O1": "2 Nb at 2.07 and 2.09 Å (172° apart) and 4 Sr at 2.58 to 3.03 Å", "O2": "1 Ga at 1.90 Å, 1 Nb at 2.11 Å (Ga–O–Nb 158°) and 3 Sr (1 at 2.58, 1 at 2.64 and 1 at 2.98 Å)", "O3": "1 Ga at 1.86 Å and 4 Sr at 2.51 to 2.83 Å", "O4 and O8": "1 Ga at 1.82 to 1.84 Å and 3 Sr at 2.39 to 2.58 Å", "O5, O6 and O7": "1 Nb at 1.90 to 1.94 Å and 5 Sr at 2.43 to 3.29 Å"}, "shortest_distances_of_other_pairs_Å": {"Sr–Ga": 3.25, "Sr–Nb": 3.35, "Sr–Sr": 3.45, "Ga–Nb": 3.94}, "lowest_mixture_of_other_formulas": [{"formula": "Sr2GaNbO6", "space_group": "R-3", "share_of_atoms": 0.714, "formation_energy_eV_per_atom": -2.976, "structure_is_from": "our own calculations"}, {"formula": "SrO", "space_group": "Fm-3m", "share_of_atoms": 0.286, "formation_energy_eV_per_atom": -2.976, "structure_is_from": "the Materials Project"}], "energy_above_that_mixture_meV_per_atom": -12}, "structure": {"cell": {"a": 7.213, "b": 5.822, "c": 19.943, "beta": 97.84}, "sites": [["Sr", "4e", 0.0025, 0.2488, 0.3629], ["Sr", "4e", 0.2054, 0.2224, 0.0468], ["Sr", "4e", 0.3591, 0.7156, 0.29], ["Sr", "4e", 0.4722, 0.7473, 0.0993], ["Ga", "4e", 0.2383, 0.7174, 0.9436], ["Nb", "4e", 0.1612, 0.2374, 0.2116], ["O", "4e", 0.0061, -0.0025, 0.2568], ["O", "4e", 0.0463, 0.6981, 0.373], ["O", "4e", 0.1601, 0.6997, 0.5252], ["O", "4e", 0.2538, 0.0979, 0.443], ["O", "4e", 0.2853, 0.0331, 0.6634], ["O", "4e", 0.2995, 0.5113, 0.6805], ["O", "4e", 0.3178, 0.2218, 0.7951], ["O", "4e", 0.4513, 0.6603, 0.4186]], "relaxed_in": "r²SCAN", "before_relaxation": {"source": "a guess, made by putting other elements into another crystal's structure, and relaxing or resizing it with learned potentials", "space_group": "P2_1/c", "cell": {"a": 7.22, "b": 5.844, "c": 20.004, "beta": 97.75}, "sites": [["Sr", "4e", 0.0067, 0.2484, 0.3632], ["Sr", "4e", 0.2069, 0.2216, 0.0473], ["Sr", "4e", 0.3519, 0.7136, 0.2883], ["Sr", "4e", 0.4707, 0.7452, 0.1003], ["Ga", "4e", 0.2403, 0.7162, 0.9437], ["Nb", "4e", 0.1609, 0.2365, 0.2107], ["O", "4e", 0.0005, 0.0036, 0.2557], ["O", "4e", 0.0458, 0.7022, 0.3737], ["O", "4e", 0.1622, 0.6987, 0.5249], ["O", "4e", 0.2573, 0.0986, 0.4438], ["O", "4e", 0.2828, 0.032, 0.6632], ["O", "4e", 0.2958, 0.5118, 0.6792], ["O", "4e", 0.3222, 0.2282, 0.7935], ["O", "4e", 0.4494, 0.6595, 0.4161]]}}, "notes_on_the_results": {"notes": ["Through its 6 to 11 O, each Sr shares faces with 3 to 7 Sr and 0 to 4 Nb, edges with 2 to 3 Sr, 0 to 1 Ga and 0 to 1 Nb, and corners with 3 to 10 Sr, 0 to 3 Ga and 0 to 3 Nb. Through its 4 O, Ga shares edges with 2 Sr, and corners with 9 Sr and 1 Nb. Through its 6 O, Nb shares faces with 7 Sr, an edge with 1 Sr, and corners with 3 Sr, 1 Ga and 2 Nb (Nb–O–Nb 172°).", "The formation energy is relative to fcc Sr (ferromagnetic in r²SCAN, unlike the real metal; the moments lower that metal by about 8 meV per Sr atom), α-Ga, bcc Nb and O₂ molecules.", "The relaxed crystal is itself among the listed phases, one built by analogy with a form of Sr₄AlNbO₈.", "No moments survive from a start with parallel spins.", "The band gap is indirect, from Γ to the zone-boundary point k = (0.5, 0, 0). The least direct gap lies at Γ. Here k is in the reciprocal axes of the conventional cell."]}, "run_times": {"relaxation_and_ground_state": ["The learned potential PET-MAD, first guess at the structure, which DFT may not use (56 atoms): 15 s on 4 vCPUs (AMD EPYC).", "r²SCAN single point, 2 runs (56 atoms): 17 s (12 k-points, spin-polarised) and 21 s (50 k-points) on 16 vCPUs (AMD EPYC).", "r²SCAN relaxation (56 atoms, 12 k-points, 7 steps): 27 s on 16 vCPUs (AMD EPYC).", "r²SCAN single point with band energies, 2 runs (56 atoms, 12 k-points): 30 s (bands at 31 k-points) and 39 s (bands at 38 k-points) on 16 vCPUs (AMD EPYC).", "Together these used 37 vCPU-minutes."]}}